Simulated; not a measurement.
{"formula": "NdCdGa", "space_group": "P-62m", "property": "Seebeck coefficient against doping and temperature", "of": {"carriers": "holes"}, "method": {"name": "Boltzmann equation at a constant relaxation time, on HSE06's bands without spin–orbit coupling, as our own script fitted them to its levels and r²SCAN's", "program": "Our DFT code and BoltzTraP2 26.3.1", "known_error": "In our tests on five undoped semimetals at 300 K, it had the wrong sign in two, and missed the measured coefficients by 8 to 79 μV/K, while it gave another, Fe₂VAl, a false gap of about 1 eV. In later tests with our DFT code on ScAs and WSi₂, whose bands overlap by over 1 eV, it had the right signs, and missed their small coefficients by up to 7 μV/K. Our only test on a doped crystal whose bands overlap by over 0.1 eV in r²SCAN was Cu₃SbSe₄, which is really a semiconductor, and there it missed measured coefficients by up to 370 μV/K. Those tests were with spin–orbit coupling."}, "notes": ["BoltzTraP2 interpolated the bands from 605 k-points that symmetry leaves distinct, and misses further points near the edges by about 1 meV.", "Each mass is that of one parabolic band with as many holes and the same conductivity or Seebeck coefficient. Those are of the holes alone, and count the undoped crystal's own among them.", "The values without an axis are for grains of all orientations side by side.", "While one sign of carrier conducts, the coefficient depends on how the relaxation time changes with energy, and not on its length. The second set of values has scattering in proportion to the density of states, which in doped crystals missed measurements by more, nearly always falling short, and sometimes had the wrong sign. Among undoped semimetals it had the measured sign in CoSi, NbP, NbAs, TaAs and ScAs, but on r²SCAN's bands not in Fe₂VAl.", "Doping only moves the Fermi level in the static crystal's bands, which is crude at 10²¹ per cm³. Phonon drag and polarons are left out, and whether the crystal can be so doped or so heated isn't calculated.", "The remaining notes are on the crystal's structure and ground state.", "Nd is calculated as trivalent, with its 4f electrons held in the core, so their moment and levels are left out. Its PAW file is pslibrary's, regenerated with an added f projector that was set by agreement with VASP."], "caution": "Some of these results are doubtful; see the notes after them.", "values": {"net_doping_per_cm3": [1e+18, 1e+19, 1e+20, 1e+21], "seebeck_coefficient_microvolt_per_K": {"300 K": [-13, -13, -15, 22], "600 K": [-23, -23, -22, 32], "900 K": [-25, -24, -21, 32]}, "seebeck_coefficient_with_scattering_by_density_of_states_microvolt_per_K": {"300 K": [1, 1, -1, -20], "600 K": [-2, -2, -5, -29], "900 K": [-4, -4, -7, -29]}, "seebeck_coefficient_by_axis_microvolt_per_K": {"a": {"300 K": [-5, -5, -7, 18], "600 K": [-17, -17, -14, 30], "900 K": [-29, -29, -23, 36]}, "c": {"300 K": [-17, -17, -19, 25], "600 K": [-26, -26, -26, 33], "900 K": [-22, -22, -20, 30]}}, "conductivity_over_relaxation_time_1e18_per_ohm_m_s": {"300 K": [53, 53, 51, 47], "600 K": [53, 52, 51, 49], "900 K": [54, 54, 53, 54]}, "conductivity_over_relaxation_time_by_axis_1e18_per_ohm_m_s": {"a": {"300 K": [26, 26, 26, 27], "600 K": [27, 27, 26, 28], "900 K": [29, 29, 28, 30]}, "c": {"300 K": [110, 110, 100, 89], "600 K": [100, 100, 100, 93], "900 K": [110, 110, 100, 100]}}, "undoped_seebeck_coefficient_microvolt_per_K": {"300 K": -13, "600 K": -23, "900 K": -25}, "undoped_seebeck_coefficient_with_scattering_by_density_of_states_microvolt_per_K": {"300 K": 1, "600 K": -2, "900 K": -4}, "undoped_seebeck_coefficient_by_axis_microvolt_per_K": {"a": {"300 K": -5, "600 K": -17, "900 K": -29}, "c": {"300 K": -17, "600 K": -26, "900 K": -22}}, "undoped_conductivity_over_relaxation_time_1e18_per_ohm_m_s": {"300 K": 53, "600 K": 53, "900 K": 55}, "undoped_conductivity_over_relaxation_time_by_axis_1e18_per_ohm_m_s": {"a": {"300 K": 26, "600 K": 27, "900 K": 29}, "c": {"300 K": 110, "600 K": 100, "900 K": 110}}, "undoped_carriers_of_each_sign_per_cm3": {"300 K": 2.7e+20, "600 K": 3.1e+20, "900 K": 3.9e+20}, "fermi_level_below_the_valence_band_top_eV": {"300 K": [0.41, 0.41, 0.43, 0.64], "600 K": [0.41, 0.42, 0.43, 0.62], "900 K": [0.42, 0.42, 0.44, 0.6]}, "conductivity_mass_in_electron_masses": {"300 K": [0.34, 0.34, 0.36, 0.6], "600 K": [0.38, 0.38, 0.4, 0.62], "900 K": [0.44, 0.45, 0.46, 0.66]}, "seebeck_mass_in_electron_masses": {"300 K": [0.38, 0.38, 0.39, 0.83], "600 K": [0.43, 0.43, 0.45, 0.89], "900 K": [0.53, 0.53, 0.56, 0.91]}, "highest_power_factor_over_relaxation_time_1e10_W_per_m_K2_s": {"300 K": 2.3, "600 K": 5.1, "900 K": 5.5}, "doping_at_that_power_factor_per_cm3": {"300 K": 1e+21, "600 K": 1e+21, "900 K": 1e+21}, "seebeck_coefficient_at_that_power_factor_microvolt_per_K": {"300 K": 22, "600 K": 32, "900 K": 32}, "overlap_of_these_bands_eV": 0.59}, "structure": {"cell": {"a": 7.398, "c": 4.486}, "sites": [["Nd", "3f", 0.4208, 0, 0], ["Cd", "3g", 0.7528, 0, 0.5], ["Ga", "1a", 0, 0, 0], ["Ga", "2d", "1/3", "2/3", 0.5]], "relaxed_in": "r²SCAN", "starting_structure": "a calculated one from the Materials Project"}, "ground_state": {"method": "r²SCAN", "program": "our DFT code", "energy_above_hull_meV_per_atom": 0, "magnetic_order_without_4f_moments": "none"}, "notes_on_the_results": {"notes": ["The bands are r²SCAN's, corrected by a fit to HSE06's own levels at 41 k-points. Near the edges the fit misses a point that is left out of it by about 6 meV, on average.", "The bands have an overlap of 0.59 eV, against an overlap of 0.48 eV in r²SCAN. A narrow gap or an overlap can change much with the method, and these results with it. The 4f electrons of Nd are held in the core. That leaves out their moments, which would scatter the carriers, and their levels, which may lie in the gap and trap them.", "Within 0.3 eV of their top, the valence bands have maxima at Γ (one valley, shared by 2 bands).", "These bands leave out spin–orbit coupling, which our DFT code can't give with the PAW files that we made to hold 4f in the core. It would change the coefficient wherever it splits or moves a band's edge, and may well split the holes', which several bands share. In VASP's r²SCAN, the bands have an overlap of 0.46 eV with it, and an overlap of 0.47 eV without.", "If the real crystal has a gap, even HSE06 may leave it too narrow or closed, since the structure was relaxed without one, which can move the bonds that set it.", "The undoped crystal's own electrons and holes change the coefficient by 10 μV/K or more up to 10²⁰ per cm³ at 300 K, up to 10²¹ at 600 K and up to 10²¹ at 900 K, and the second set's often at heavier doping and lower temperature too. Those values, of which some even have their sign reversed, hang on the overlap, and on giving electrons and holes the same relaxation time.", "The undoped values hang on the overlap, and the coefficient above all on the assumption that electrons and holes have the same relaxation time. At 300 K the two sets disagree even in its sign, so the bands alone don't settle it.", "The highest power factor is sought among the dopings of 10¹⁷ to 10²¹ per cm³ that give the coefficient the carriers' own sign, and leave the Fermi level within 0.5 eV of the overlap. At 300, 600 and 900 K it is still rising at one of those limits. At 300, 600 and 900 K its coefficient is under 100 μV/K in size, so the carriers' own conduction of heat would leave a poor thermoelectric."]}, "run_times": {"this_property": ["Our DFT code, r²SCAN single point with band energies, 4 runs (9 atoms, 324 k-points): from 19 s (bands at 5 k-points) to 30 s (bands at 25 k-points) on 4 vCPUs (Intel Xeon), summing to 1.7 min.", "Our DFT code, r²SCAN single point with band energies, 4 runs (9 atoms, 324 k-points): from 17 s to 31 s (both of those: bands at 124 k-points) on 16 vCPUs (Intel Xeon), summing to 91 s.", "Gaussian-process model of a hybrid's correction to the bands, 3 runs: 2 s each on 4 vCPUs (Intel Xeon), summing to 6 s.", "Our DFT code, HSE06 single point with band energies, 2 runs (9 atoms, 45 k-points, light settings): 1.8 min (bands at 18 k-points) and 2.9 min (bands at 14 k-points) on 16 vCPUs.", "BoltzTraP2, band interpolation and Boltzmann transport (9 atoms, 11 bands, 605 irreducible k-points): 24 s on 4 vCPUs (Intel Xeon).", "BoltzTraP2, band interpolation and search for valleys (9 atoms, 11 bands, 605 irreducible k-points): 16 s on 4 vCPUs (Intel Xeon).", "Together these used 1.8 vCPU-hours."]}}